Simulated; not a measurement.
{"film": "amorphous In–Zn oxide (In:Zn = 2:1)", "defect": "one added H", "method": "Plane-wave PAW DFT in VASP 6.6.1, with the potentials In_d, Ga_d_GW, Zn, O and H, at 450 eV, in a periodic amorphous cell of about 72 metal atoms, made self-consistent at the one k-point (¼, ¼, ¼). Each run begins with a rough one in PBEsol, which in a charged cell gives a BRMIX warning, as it starts from neutral atoms. Every run is a single point at a structure that r²SCAN relaxed in our DFT code, in a cell that a learned potential had quenched. A defect's structure is a minimum from a search about one site. It needn't be the lowest there, nor its charge the stable one. The cell has one defect for about 100 O, and a uniform background cancels any charge. Its O are matched to the perfect film's by the least movement, which also names any vacant site, and a distance from the defect is from the nearest of that site and its H. r²SCAN and LAK are meta-GGAs, and HSE06 is a screened hybrid. A shift is a core electron's binding energy, as XPS sees it, less its element's mean in the perfect cell. An initial-state shift has no hole, and is that of the depth of r²SCAN's 1s level, for the metals too. A shift with the hole comes from the cost in total energy of taking an electron from one atom's O 1s, In 3d, Ga 2p or Zn 2p shell and out of the cell, while the valence electrons relax, without spin, and the atoms and the other core electrons are held. That cost less the 1s level's depth is set against its mean over eight O, or two atoms of that metal, drawn at random from the perfect cell, and the difference is added to the initial-state shift. A defect's cell is aligned with the perfect one on the levels of the half of the atoms that lie furthest from the defect. The atoms described are any hydroxyl's O, the nearest metal to any H on metal and, where electrons are trapped, the nearby metal or pair of metals whose spheres gain most s electrons in r²SCAN. Beside an H, those must also match the metals that hold the electrons in our DFT code. If that leaves no O or no metal, the most changed one is added, which is that within 4 Å whose 1s level the defect moves most, up or down. In, Ga and Zn count as bonded to O within 2.65, 2.35 and 2.5 Å, and to H within 2.45, 2.2 and 2.25, and H to O within 1.3.", "film's_making": "The film is modelled by 8 cubic, periodic and stoichiometric cells of 168 atoms, with no surface and no hydrogen of their own. A learned potential cooled each from a melt, at 30 K/ps from 1,900 to 700 K, at no pressure. Most compositions were cooled more slowly, but those like this one then tend to crystallise. r²SCAN relaxed the cells to zero pressure, though a cube keeps a shear stress of about 1 GPa, and aged them: it put a vacancy (neutral, and +2) or a proton at each O, or a hydride beside each metal atom, relaxed, undid that and relaxed again, and kept any form that was over 0.04 eV lower with no O–O or metal–metal bond. A wider search can still find lower ones. A sputtered or ALD film isn't made so, and its structure may differ.", "known_errors": "An initial-state shift can have the wrong sign beside a defect: in our first 450 or so defects, r²SCAN's hole added 0.4 to 1.0 eV at a hydroxyl, and took 0.3 to 1.0 eV from a metal with trapped electrons, 0.2 ± 0.1 from a hydride's metal and 0.1 ± 0.2 from an O beside a vacancy. Beside a charged defect that was alone, with no free carriers, the shifts would be roughly 0.2 eV higher for each positive charge and lower for each negative one, which can be 100% of them, and that isn't added. The few drawn atoms leave the zero of the shifts with a hole unsure by about 0.04 eV, or 8% of a shift of 0.5 eV. In five defects' cells, a cutoff of 600 eV or four k-points moved r²SCAN's shifts by at most 0.01 eV, or 2% of their mean size. Between gases, such shifts were within about 5% of those of PySCF with all electrons, though each metal had only two or three gases. No larger cell was tried, and no second code has repeated a film.", "lab_check": "Against hydroxyls' measured O 1s shifts in eight crystalline hydroxides and oxyhydroxides, r²SCAN's were 14% (0.16 eV) off on average, mostly too small, which passes our bar of 25%. LAK's and HSE06's were 12% off. In amorphous InGaZnO₄, ZnGa₂O₄ and ZnAl₂O₄, seven separations of O 1s from a metal's line, less the same in that metal's own oxide, were 92% (0.23 eV) off in r²SCAN, which misses that bar, though the sources themselves scatter by 0.1 to 0.3 eV. The shifts of metal–metal bonds in GaSe and InSe had the right sign and were 33% too small, but are too few for a test. No shift at a vacancy or a hydride was checked.", "series": "XPS shifts: added H atoms in amorphous In–Zn oxide (In:Zn = 2:1)", "cell": {"name": "cell 8, site 97", "atoms_with_no_defect": "In48 Zn24 O96", "side_Å": 13.08, "film's_density_g/cm³": 6.48}, "charge": "+1", "hydrogen_is": "a hydroxyl", "atoms_within_4_Å_of_the_defect_or_described_below,_by_their_numbers_in_this_cell,_xyz_in_Å": "H 168: 0.00 0.00 0.00; O 97: 0.79 -0.03 0.59; O 103: -1.44 -0.07 -1.14; In 25: 0.54 1.50 2.10; In 32: 2.48 -0.66 -0.63; O 160: -1.44 1.74 1.46; In 29: 0.43 -1.94 1.89; Zn 70: -0.23 -0.29 -2.73; O 165: -1.61 -1.76 1.40; O 164: 1.36 -1.20 -2.24; Zn 66: -1.87 -2.15 -0.47; In 17: -2.28 1.92 -0.53; O 92: 1.55 -2.67 0.15; Zn 65: -2.42 -0.01 2.04; O 111: 0.41 -0.45 3.40; O 121: 1.38 3.12 0.93; O 101: 2.99 1.12 -1.71; O 156: -1.06 3.28 -1.57; Zn 49: 2.63 2.71 -0.63; In 47: 0.97 -3.24 -1.95; O 166: -1.02 -3.56 -1.42; In 37: -3.07 -0.52 -2.47", "about_this_form": ["A wider search in r²SCAN has since found a lower form at this site and charge."], "atoms": [{"line": "O 1s of atom 97", "is": "a hydroxyl's O", "neighbours_(and_how_many_O_each_metal_has)": "In at 2.16 Å (6 O), In at 2.17 Å (5 O), In at 2.33 Å (5 O); H at 0.990 Å", "from_the_defect_Å": 0.99, "in_the_perfect_film": "In at 2.04 Å (6 O), In at 2.05 Å (5 O), In at 2.11 Å (5 O)", "moved_from_there_Å": 0.36, "initial-state_shift_in_r²SCAN_eV": 1.25, "of_which_the_change_from_the_perfect_film_eV": 1.71, "shift_with_the_hole_eV": {"r²SCAN": 1.97, "LAK": 2.14, "HSE06": 2.03}}, {"line": "In 3d of atom 29", "is": "the most changed metal within 4 Å", "neighbours": "O at 2.05, 2.11, 2.12, 2.20 and 2.33 Å; nearest metal Zn at 3.03 Å", "from_the_defect_Å": 2.74, "in_the_perfect_film": "O at 2.08, 2.11, 2.13, 2.14 and 2.23 Å; nearest metal Zn at 3.14 Å", "moved_from_there_Å": 0.22, "initial-state_shift_in_r²SCAN_eV": 0.33, "of_which_the_change_from_the_perfect_film_eV": 0.48, "shift_with_the_hole_eV": {"r²SCAN": 0.33, "LAK": 0.32, "HSE06": 0.33}}], "other_atoms_within_4_Å": {"columns": "the atom (and its neighbours), its distance from the defect in Å, its initial-state shift in r²SCAN, and the change in that from the perfect film, in eV", "rows": ["O 103 (In2Zn2) 1.83 0.43 0.14", "In 25 (6 O) 2.64 0.20 0.27", "In 32 (5 O) 2.64 0.20 0.43", "O 160 (In3Zn) 2.69 0.18 -0.01", "Zn 70 (4 O) 2.75 0.04 0.06", "O 165 (InZn3) 2.77 0.57 0.12", "O 164 (In2Zn, was In2Zn2) 2.88 -0.11 0.02", "Zn 66 (4 O) 2.89 0.47 0.19", "In 17 (5 O) 3.03 0.31 0.03", "O 92 (In4) 3.09 0.12 0.17", "Zn 65 (4 O) 3.17 0.30 -0.01", "O 111 (In4) 3.46 0.06 0.28", "O 121 (In2Zn2) 3.53 0.16 -0.01", "O 101 (In2Zn2) 3.62 0.10 -0.02", "O 156 (In2Zn2) 3.78 0.25 -0.01", "Zn 49 (5 O, was 4 O) 3.82 0.55 -0.08", "In 47 (5 O) 3.90 -0.28 0.10", "O 166 (InZn2) 3.97 -0.07 0.11", "In 37 (5 O) 3.98 0.08 0.12"]}, "initial-state_shifts_in_r²SCAN_of_the_cell's_95_O_other_than_a_hydroxyl's": {"mean_change_from_the_perfect_film_of_the_10_within_4_Å_eV": 0.08, "greatest_eV": {"here": 0.89, "at_the_same_sites_in_the_perfect_film": 0.82}, "number_over_+0.8_eV": {"here": 1, "at_the_same_sites_in_the_perfect_film": 1}}, "rough_addition_to_the_shifts_beside_the_defect_if_it_were_alone,_with_no_background_or_free_carriers,_as_a_point_charge_in_the_film's_calculated_static_permittivity_eV": 0.18, "mean_seconds_for_one_hole_on_16_vCPUs,_with_the_last_two_starting_from_r²SCAN's_orbitals": {"the start in PBEsol": 222, "r²SCAN": 422, "LAK": 442, "HSE06": 2130}, "run_times": ["r²SCAN ground state, with core levels and field gradients, in VASP, 2 runs (168 to 169 atoms): 661 to 753 s each on 16 vCPUs (AMD EPYC, Intel Xeon).", "single points with a core hole in r²SCAN, then LAK, then HSE06, in VASP, 2 runs (169 atoms): 2,695 to 3,740 s each on 16 vCPUs (AMD EPYC, Intel Xeon).", "LAK ground state, with core levels and field gradients, in VASP (169 atoms): 920 s on 16 vCPUs (AMD EPYC).", "HSE06 ground state, with core levels and field gradients, in VASP (169 atoms): 2,483 s on 16 vCPUs (Intel Xeon)."]}